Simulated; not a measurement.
{"conductor": "NiAl (CsCl type)", "boundary": "Σ33 (714)[11-2] symmetric tilt boundary", "disorientation_deg": 33.6, "series": ["The resistance of grain boundaries in NiAl (CsCl type): symmetric tilt about [11-2]", "The resistance of the Σ33 (714)[11-2] symmetric tilt boundary in cubic conductors"], "method": "Landauer transmission at zero bias between two semi-infinite perfect crystals, from plane-wave PAW DFT in our DFT code, in r²SCAN, PBEsol and LAK (the meta-GGA of Lebeda, Aschebrock and Kümmel), all on one structure. The junction's potential comes from a slab of 276 atoms, with about 15 Å or more of each crystal, k-points that span 57 Å or more, Fermi–Dirac occupations at 300 K and no search for lower electronic states. Each crystal's potential comes from a bulk run of its own. The plane waves fade out smoothly around 480 eV in r²SCAN, 360 eV in PBEsol and 570 eV in LAK. The conductance per area, G, is averaged over the electrons' energies at 300 K, with the atoms at rest, and is summed over 449 inequivalent k-points in r²SCAN, which the program refined. With G₁ and G₂ the perfect crystals' ballistic conductances, the specific resistance is 1/G − (1/G₁ + 1/G₂)/2, a formula that takes the arriving electrons' directions to be randomised. 1 fΩ m² is 10⁻¹⁵ Ω m². In r²SCAN, PBEsol and LAK we left out the program's second self-consistent run, at 300 K and on refined k-points.", "structure_found_by": "The clean boundary is flat, ordered and at 0 K. 5,712 trials on interatomic potentials, ranked by the learned potential PET-MAD, proposed its forms, at the crystal's own composition. r²SCAN relaxed the best in a periodic bicrystal, whose boundaries are about 12 Å apart, and this is the lowest that ended soundly, or the simplest that ties with it. It was then set between two perfect crystals at r²SCAN's lattice, which were held at the offset of that bicrystal's grains, and r²SCAN relaxed the 19 Å between them again, in a slab with about 7 Å or more of each.", "tests": "On 15 ordered grain boundaries in 11 conductors, 25 Å of each crystal in the slab changed the resistance by at most 0.5%. Relaxing a region about 10 Å thicker around each of those boundaries changed its resistance by at most 2%. As a second code, SIESTA with TBtrans repeated 200 of our smaller ordered boundaries in PBEsol, on the same structures and by the same formula. Of those, 95 had a guest, and 183 were drawn at random. It gave no result on 2 more. Our DFT code's whole resistance differed from SIESTA's by a median 1.3%, and by at most 20%.", "lab_check": "We found no usable measurement of the resistance of a boundary or fault in such a compound. On elemental metals' clean boundaries this method missed its lab check, as in earlier studies, since real polycrystals resisted up to several times as much.", "results": {"r²SCAN": {"specific_resistance_fOhm_m2": 0.679, "conductance_per_fOhm_m2": 0.6042, "perfect_crystal's_ballistic_conductance_per_fOhm_m2": 1.02, "percent_of_channels_reflected": 41.0, "program's_estimate_of_the_k_sum's_error_in_the_conductance_percent": 0.6}, "PBEsol": {"specific_resistance_fOhm_m2": 0.657, "conductance_per_fOhm_m2": 0.6138, "perfect_crystal's_ballistic_conductance_per_fOhm_m2": 1.03, "percent_of_channels_reflected": 40.3, "program's_estimate_of_the_k_sum's_error_in_the_conductance_percent": 0.6}, "LAK": {"specific_resistance_fOhm_m2": 0.714, "conductance_per_fOhm_m2": 0.5913, "perfect_crystal's_ballistic_conductance_per_fOhm_m2": 1.02, "percent_of_channels_reflected": 42.2, "program's_estimate_of_the_k_sum's_error_in_the_conductance_percent": 0.7}}, "range_across_methods_as_percent_of_their_mean": 8.3, "resistivity_that_one_such_boundary_across_a_line_every_10_nm_would_add_uOhm_cm": {"r²SCAN": 6.79, "PBEsol": 6.57, "LAK": 7.14}, "copper_calculated_likewise": {"boundary": "Σ5 (210)[001] symmetric tilt boundary", "specific_resistance_fOhm_m2": {"r²SCAN": 0.142, "PBEsol": 0.14, "LAK": 0.146}, "this_boundary's_over_that": {"r²SCAN": 4.8, "PBEsol": 4.7, "LAK": 4.9}}, "the_boundary": {"about": "In r²SCAN, for the clean boundary in the periodic bicrystal. A bond joins unlike atoms within 3.1 Å. An atom is disturbed if its neighbours lie, as a root mean square, over a tenth of the shortest bond from their places in either grain.", "lattice_constants_A": [2.864, 2.864, 2.864], "energy_J_m2": 1.335, "excess_volume_A3_per_A2": 0.35, "repeat's_area_A2": 66.6, "the_boundary's_plane_is": "no mirror or glide plane", "disturbed_atoms_per_nm2": 45.0, "net_bonds_missing_per_nm2": 12.0, "shortest_distances_A": {"bicrystal": {"Al–Al": 2.52, "Al–Ni": 2.29, "Ni–Ni": 2.33}, "bulk": {"Al–Al": 2.86, "Al–Ni": 2.48, "Ni–Ni": 2.86}}}, "its_electrons": {"method": "r²SCAN", "percent_reflected_at_0.15_eV_below_the_Fermi_level_at_it_and_0.15_eV_above": [40, 41, 41]}, "structure": {"repeat_in_the_plane_A": [[7.0148, 0.0, 0.0], [0.0, 9.498, 0.0]], "lower_crystal": {"fills_the_heights_below_A": 2.652, "vectors_A": [[7.0148, 0.0, 0.0], [0.0, 9.498, 0.0], [1.1691, 2.5904, 0.3525]], "atoms_A": [["Ni", 0.056, 3.42, 3.886], ["Al", 0.056, 4.715, 6.001]]}, "atoms_between_A": [["Al", 3.568, 0.404, 2.829], ["Ni", 3.563, 5.15, 2.825], ["Al", 4.738, 2.993, 3.19], ["Ni", 4.726, 7.741, 3.184], ["Al", 5.903, 5.576, 3.54], ["Ni", 5.898, 0.83, 3.537], ["Al", 0.05, 8.162, 3.885], ["Ni", 0.067, 3.412, 3.901], ["Al", 1.224, 1.256, 4.239], ["Ni", 1.234, 6.007, 4.23], ["Al", 2.408, 3.852, 4.589], ["Ni", 2.399, 8.597, 4.563], ["Al", 3.574, 6.448, 4.949], ["Ni", 3.572, 1.693, 4.945], ["Al", 4.733, 9.034, 5.315], ["Ni", 4.739, 4.289, 5.332], ["Al", 5.898, 2.114, 5.664], ["Ni", 5.902, 6.869, 5.671], ["Al", 0.063, 4.706, 5.995], ["Ni", 0.057, 9.43, 5.994], ["Al", 1.237, 7.303, 6.341], ["Ni", 1.25, 2.556, 6.346], ["Ni", 2.421, 5.156, 6.697], ["Al", 2.4, 0.376, 6.669], ["Ni", 3.563, 7.74, 7.082], ["Al", 3.578, 3.008, 7.08], ["Al", 4.735, 5.604, 7.466], ["Ni", 4.695, 0.823, 7.493], ["Al", 5.88, 8.148, 7.794], ["Ni", 5.894, 3.428, 7.788], ["Ni", 0.078, 6.001, 8.062], ["Al", 0.039, 1.22, 8.041], ["Al", 1.236, 3.89, 8.455], ["Ni", 1.25, 8.595, 8.462], ["Ni", 2.362, 1.672, 8.715], ["Al", 2.412, 6.432, 8.818], ["Al", 3.579, 9.061, 9.261], ["Ni", 3.572, 4.329, 9.231], ["Al", 4.703, 2.142, 9.615], ["Ni", 4.657, 6.912, 9.75], ["Ni", 5.927, 9.473, 9.855], ["Al", 5.859, 4.735, 9.88], ["Ni", 0.06, 2.488, 10.025], ["Al", 0.047, 7.222, 10.137], ["Al", 1.336, 0.444, 10.605], ["Ni", 1.327, 5.18, 10.633], ["Al", 2.408, 2.918, 10.751], ["Ni", 2.344, 7.72, 10.822], ["Al", 5.878, 1.293, 11.969], ["Ni", 6.993, 8.597, 11.972], ["Al", 4.574, 8.245, 11.979], ["Ni", 5.896, 6.036, 11.979], ["Al", -0.019, 3.772, 11.989], ["Ni", 4.515, 3.453, 12.005], ["Al", 3.393, 5.701, 12.095], ["Ni", 3.336, 0.972, 12.311], ["Ni", 2.242, 7.83, 13.149], ["Al", 2.282, 3.053, 13.259], ["Ni", 1.21, 5.287, 13.369], ["Al", 1.153, 0.513, 13.449], ["Al", 6.948, 7.304, 13.854], ["Ni", 6.939, 2.557, 13.97], ["Ni", 5.753, 0.012, 14.057], ["Al", 5.768, 4.788, 14.079], ["Ni", 4.553, 6.958, 14.221], ["Al", 4.578, 2.196, 14.337], ["Ni", 3.475, 4.44, 14.734], ["Al", 3.457, 9.132, 14.718], ["Al", 2.308, 6.522, 15.167], ["Ni", 2.25, 1.741, 15.261], ["Al", 1.126, 3.964, 15.534], ["Ni", 1.141, 8.653, 15.546], ["Al", 6.927, 1.275, 15.933], ["Ni", 6.99, 6.073, 15.912], ["Ni", 5.776, 3.489, 16.183], ["Al", 5.762, 8.222, 16.177], ["Ni", 4.577, 0.894, 16.494], ["Al", 4.629, 5.675, 16.515], ["Al", 3.461, 3.081, 16.891], ["Ni", 3.456, 7.814, 16.919], ["Al", 2.286, 0.451, 17.312], ["Ni", 2.307, 5.231, 17.289], ["Ni", 1.13, 2.625, 17.637], ["Al", 1.122, 7.371, 17.649], ["Al", 6.96, 4.775, 17.983], ["Ni", 6.956, 0.004, 17.984], ["Al", 5.782, 2.184, 18.315], ["Ni", 5.783, 6.943, 18.303], ["Al", 4.62, 9.108, 18.67], ["Ni", 4.622, 4.356, 18.643], ["Al", 3.461, 6.516, 19.037], ["Ni", 3.454, 1.768, 19.039], ["Al", 2.291, 3.923, 19.391], ["Ni", 2.285, 8.669, 19.419], ["Al", 1.107, 1.326, 19.743], ["Ni", 1.117, 6.075, 19.751], ["Al", 6.949, 8.232, 20.096], ["Ni", 6.964, 3.483, 20.082], ["Al", 5.787, 5.646, 20.438], ["Ni", 5.784, 0.902, 20.445], ["Al", 4.624, 3.063, 20.79], ["Ni", 4.611, 7.812, 20.799], ["Al", 3.454, 0.473, 21.153], ["Ni", 3.451, 5.218, 21.159]], "upper_crystal": {"fills_the_heights_above_A": 21.328, "vectors_A": [[-7.0148, 0.0, 0.0], [0.0, -9.498, 0.0], [-1.1691, -2.5904, 0.3525]], "atoms_A": [["Ni", 6.958, 6.078, 15.865], ["Al", 6.958, 4.783, 17.98]]}}, "run_times": ["r²SCAN relaxation between two leads, in our DFT code (184 atoms): 17 s on one H200.", "r²SCAN transmission in our DFT code (276 atoms): 302 s on one H100.", "PBEsol transmission in our DFT code (276 atoms): 321 s on one H100.", "LAK transmission in our DFT code (276 atoms): 383 s on one H100."]}